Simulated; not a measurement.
{"material": "amorphous SiO₂/largely crystalline HfO₂ with an oxide layer of 75% U and 25% Be", "family": "dipole layers between amorphous silica and largely crystalline hafnia", "design": {"dopant": "Be", "codopant": "U", "share": 75}, "added_cations_1e14_per_cm2": {"Be": 1.81, "U": 5.44}, "method": "Learned potentials made this structure. NEP89 quenched the two films, and PET-MAD relaxed them, and then, with every mass set to 25 u, melted the middle of the stack at 5000 K, held it at 3200 K for 4.5 ps, cooled it to 1400 K in 9 ps and then to 100 K, and relaxed it. r²SCAN at 500 eV (PAW, Γ point, dipole correction) then relaxed it for up to 12 steps, towards 0.12 eV/Å. Atoms tagged 0 stayed where the potentials put them, and those tagged 2 moved as one body. The undoped stacks' and crystalline oxides' values were calculated beforehand in the DFT code, with the same PAW files. A threshold shift is the vacuum step of a blank, which is the same stack with a layer of HfO₂, less this stack's.", "check_against_measurements": "This method missed its check: for six elements, differences between mean shifts were 0.32 V off, where 0.25 was allowed and predicting no change gives 0.44. That supports a large change's direction, and not its size. The other quantities are unchecked. No measured shift was compared for Be. No measured shift was compared for U.", "limits": "There is no silicon channel, gate metal or fixed charge, and the layer was put at the interface by hand. The potentials have no explicit long-range electrostatics. PET-MAD's energies favour large dipoles more than r²SCAN's do, so it probably exaggerates differences between layers. The slab's free faces can set its gap. The melt's height is fixed by an assumed volume for each oxide, which the added thickness mostly repeats.", "note": "This is one small glass. Its step scatters from glass to glass by 0.6 to 1.2 V, depending on the layer, so only the mean of many is a prediction. A state's shares are as the DFT code divides it among the atoms, and another division would give other shares.", "zero_of_the_shifts": "The blank only adds HfO₂ to HfO₂, which should shift nothing, yet its vacuum step lies 0.26 ± 0.05 V from that of the stack with no layer, for an unknown cause. So the zero of these shifts is unsure by about that much, and those from the blank were mostly more negative than the measured ones. This layer's mean shift is negative from the blank and positive from the stack with no layer, so the calculation doesn't show which way it moves a threshold.", "threshold_shift_of_all_cells_V": {"mean": -0.044, "standard_error": 0.062, "cells": 123, "mean_from_the_stack_with_no_layer": 0.228}, "r2SCAN": {"vacuum_step_hafnia_less_silica_eV": -0.678, "slab_gap_eV": 0.737, "highest_filled_state_shares": {"O": 0.96, "Si": 0.0, "Hf": 0.04, "Be": 0.0, "U": 0.0}, "lowest_empty_state_shares": {"O": 0.1, "Si": 0.0, "Hf": 0.0, "Be": 0.0, "U": 0.9}, "threshold_shift_V": -0.32, "largest_force_left_eV_per_angstrom": 0.728, "dopants": {"Be": {"effective_coordination_number": 2.89, "oxygen_bond_angstrom": 1.534, "share_of_its_oxygens_on_Si": 0.5, "share_of_its_oxygens_on_Hf": 0.5}, "U": {"effective_coordination_number": 4.55, "oxygen_bond_angstrom": 2.028, "share_of_its_oxygens_on_Si": 0.33, "share_of_its_oxygens_on_Hf": 0.56}}, "Si_O_Si_bridges": 39, "oxygens_on_one_Si": 18, "O_O_bonds": 0}, "structure_from_the_learned_potentials": {"cell_angstrom": [10.5, 10.5, 30.0], "elements": "O O Si Si Si Si O Si O O O Si O O O O O O O O Si Si Si Si O O O O O O O Si O O O O O O Si O Si O O O Si Si Si Si O O Si Si Si O O O Si O O O O O O Si Si Si O O O O O O Hf O O O Hf O Hf O O Hf Hf O Hf O O O O Hf O Hf Hf O O O O O O O O O O O O O O O O Hf O O Hf Hf O Hf O O O O Hf Hf Hf O Hf Hf Hf Hf O O O O O O Hf O O O O Hf Hf O O Hf O O Be O U O O O O O U O O U U O O O Be O O O U O O U O O", "tags": "0100001111100111010100100100001000100110110110111110111110110001001100001121112222212221222111221122212121111112122221121212122112112221121121211111111111111111111111111111", "positions_angstrom": [[1.488, 1.186, 6.976], [4.52, 9.496, 10.221], [5.208, 3.607, 6.32], [2.001, 6.512, 8.541], [0.108, 1.765, 7.67], [2.524, 10.424, 6.75], [8.373, 4.555, 11.779], [9.404, 10.189, 12.161], [3.964, 3.547, 11.91], [2.657, 1.6, 12.491], [8.515, 10.407, 13.467], [10.142, 4.735, 7.97], [2.964, 9.984, 8.269], [8.4, 10.088, 10.871], [4.692, 7.203, 11.614], [4.094, 7.609, 15.948], [0.076, 7.246, 5.176], [9.804, 5.681, 15.8], [6.92, 10.474, 6.189], [10.283, 8.849, 12.193], [5.449, 0.636, 6.522], [6.545, 5.991, 6.462], [4.453, 5.592, 11.549], [3.738, 6.014, 6.185], [5.057, 3.62, 7.936], [6.685, 3.848, 9.91], [7.717, 6.801, 5.706], [5.443, 2.107, 5.843], [2.614, 6.814, 5.352], [1.752, 9.341, 5.818], [2.268, 7.206, 9.962], [5.653, 4.68, 9.0], [9.348, 0.839, 7.161], [1.266, 7.563, 7.545], [6.688, 8.144, 10.269], [9.539, 5.99, 7.15], [3.376, 6.123, 7.77], [10.43, 0.924, 11.871], [8.227, 3.896, 10.37], [9.103, 8.836, 6.291], [5.429, 8.565, 11.188], [0.371, 1.536, 9.24], [10.342, 3.314, 7.19], [0.789, 3.247, 11.116], [8.222, 5.468, 15.764], [9.23, 7.217, 6.106], [4.022, 1.907, 11.664], [0.798, 7.214, 18.143], [4.547, 5.252, 9.985], [9.118, 4.537, 9.187], [10.301, 1.983, 10.672], [4.172, 0.146, 9.148], [1.976, 6.961, 11.537], [7.284, 6.692, 16.236], [9.218, 7.71, 10.124], [2.346, 8.141, 12.539], [9.671, 7.422, 11.688], [7.96, 9.428, 8.386], [3.892, 1.454, 10.109], [8.756, 2.364, 10.497], [6.523, 4.466, 5.894], [3.907, 4.44, 5.757], [3.986, 0.092, 6.003], [8.072, 8.844, 9.872], [1.427, 7.761, 5.928], [8.323, 10.082, 6.959], [5.424, 1.595, 12.438], [5.711, 5.127, 12.543], [5.176, 6.732, 5.995], [1.083, 5.178, 8.581], [6.45, 5.825, 8.112], [5.37, 0.556, 8.142], [7.452, 1.47, 20.734], [3.122, 9.695, 14.787], [7.464, 4.343, 23.001], [7.783, 4.93, 14.271], [5.625, 9.667, 19.571], [9.186, 5.743, 21.128], [7.465, 8.124, 24.38], [0.47, 6.877, 22.799], [3.965, 4.349, 23.011], [5.715, 5.459, 23.284], [3.963, 8.127, 24.386], [0.442, 0.412, 18.678], [5.715, 0.215, 23.293], [0.465, 4.348, 23.01], [9.214, 1.578, 24.773], [7.5, 2.262, 14.043], [2.214, 1.583, 24.78], [3.964, 2.879, 24.404], [5.715, 1.58, 24.771], [0.53, 5.18, 20.498], [7.455, 6.997, 20.651], [5.258, 5.131, 15.303], [2.215, 9.275, 24.817], [2.215, 4.027, 24.824], [0.283, 8.762, 15.017], [5.762, 8.049, 20.918], [9.211, 4.023, 24.822], [0.468, 9.602, 23.001], [3.957, 1.63, 22.817], [3.115, 4.85, 16.927], [2.213, 6.832, 24.764], [1.568, 8.0, 19.309], [7.463, 1.625, 22.815], [9.163, 0.464, 21.215], [2.339, 5.758, 21.13], [5.674, 5.584, 20.965], [0.331, 3.295, 16.474], [1.268, 5.042, 16.113], [5.848, 0.333, 21.187], [3.953, 6.878, 22.8], [7.393, 2.78, 18.196], [0.467, 8.125, 24.385], [5.717, 9.271, 24.812], [2.215, 0.221, 23.298], [7.465, 9.598, 22.994], [0.841, 3.324, 20.342], [5.883, 10.337, 15.36], [3.963, 9.602, 23.001], [4.498, 9.553, 16.443], [0.464, 2.878, 24.405], [0.208, 1.475, 20.406], [9.216, 6.828, 24.752], [2.277, 9.906, 19.16], [9.215, 5.459, 23.284], [2.214, 5.465, 23.289], [3.987, 7.034, 20.72], [7.492, 6.318, 18.824], [5.718, 4.025, 24.823], [2.462, 3.777, 14.521], [1.888, 0.396, 20.867], [5.713, 6.831, 24.751], [0.466, 1.63, 22.818], [7.465, 2.876, 24.401], [5.15, 2.502, 15.097], [6.677, 0.966, 18.828], [9.213, 9.268, 24.81], [4.057, 10.451, 18.226], [7.823, 8.008, 17.732], [9.216, 0.215, 23.294], [6.771, 3.264, 20.254], [7.463, 6.872, 22.797], [6.581, 0.303, 13.621], [1.861, 9.654, 16.992], [8.523, 6.984, 12.679], [5.914, 4.446, 19.892], [1.587, 7.021, 16.751], [2.191, 8.033, 14.688], [7.916, 4.091, 16.626], [2.842, 5.612, 11.984], [1.645, 6.187, 14.385], [10.376, 3.479, 13.756], [8.507, 9.634, 16.559], [10.406, 9.986, 16.655], [0.119, 0.978, 15.236], [0.523, 5.664, 18.559], [4.875, 5.823, 17.076], [5.801, 3.613, 13.855], [5.877, 8.642, 17.688], [5.859, 9.362, 12.509], [5.714, 4.238, 18.303], [8.196, 5.542, 12.879], [0.452, 6.407, 11.669], [8.512, 1.67, 16.748], [3.731, 8.949, 20.204], [9.336, 2.634, 15.287], [7.697, 8.789, 19.626], [4.228, 6.53, 18.758], [1.78, 3.527, 12.818], [9.932, 8.04, 17.842], [8.922, 2.343, 19.411]]}, "structure_after_r2SCAN": {"cell_angstrom": [10.5, 10.5, 30.0], "elements": "O O Si Si Si Si O Si O O O Si O O O O O O O O Si Si Si Si O O O O O O O Si O O O O O O Si O Si O O O Si Si Si Si O O Si Si Si O O O Si O O O O O O Si Si Si O O O O O O Hf O O O Hf O Hf O O Hf Hf O Hf O O O O Hf O Hf Hf O O O O O O O O O O O O O O O O Hf O O Hf Hf O Hf O O O O Hf Hf Hf O Hf Hf Hf Hf O O O O O O Hf O O O O Hf Hf O O Hf O O Be O U O O O O O U O O U U O O O Be O O O U O O U O O", "tags": "0100001111100111010100100100001000100110110110111110111110110001001100001121112222212221222111221122212121111112122221121212122112112221121121211111111111111111111111111111", "positions_angstrom": [[1.488, 1.186, 6.976], [4.504, 9.416, 10.145], [5.208, 3.607, 6.32], [2.001, 6.512, 8.541], [0.108, 1.765, 7.67], [2.524, 10.424, 6.75], [8.349, 4.578, 11.805], [9.298, 10.253, 12.185], [3.675, 3.64, 11.576], [2.52, 1.765, 12.513], [8.322, 10.572, 13.408], [10.142, 4.735, 7.97], [2.964, 9.984, 8.269], [8.379, 10.115, 10.845], [4.754, 7.18, 11.707], [3.569, 7.955, 15.968], [0.076, 7.246, 5.176], [9.48, 5.725, 15.754], [6.92, 10.474, 6.189], [10.162, 8.893, 12.345], [5.449, 0.636, 6.522], [6.545, 5.991, 6.462], [4.393, 5.575, 11.547], [3.738, 6.014, 6.185], [5.057, 3.62, 7.936], [6.668, 3.859, 9.927], [7.717, 6.801, 5.706], [5.443, 2.107, 5.843], [2.614, 6.814, 5.352], [1.752, 9.341, 5.818], [2.248, 7.222, 9.967], [5.653, 4.68, 9.0], [9.348, 0.839, 7.161], [1.266, 7.563, 7.545], [6.698, 8.137, 10.298], [9.539, 5.99, 7.15], [3.376, 6.123, 7.77], [10.382, 0.93, 11.873], [8.208, 3.914, 10.39], [9.103, 8.836, 6.291], [5.408, 8.557, 11.174], [0.345, 1.593, 9.261], [10.342, 3.314, 7.19], [0.6, 3.333, 11.198], [7.88, 5.744, 15.74], [9.23, 7.217, 6.106], [3.885, 2.022, 11.653], [0.302, 7.475, 18.129], [4.584, 5.351, 9.97], [9.122, 4.524, 9.201], [10.237, 2.008, 10.69], [4.172, 0.146, 9.148], [1.946, 7.072, 11.55], [7.104, 7.065, 16.152], [9.232, 7.758, 10.16], [2.301, 8.286, 12.536], [9.613, 7.467, 11.734], [7.96, 9.428, 8.386], [3.886, 1.391, 10.17], [8.686, 2.364, 10.526], [6.523, 4.466, 5.894], [3.907, 4.44, 5.757], [3.986, 0.092, 6.003], [8.062, 8.856, 9.87], [1.427, 7.761, 5.928], [8.323, 10.082, 6.959], [5.172, 1.822, 12.652], [5.463, 4.927, 12.65], [5.176, 6.732, 5.995], [1.083, 5.178, 8.581], [6.45, 5.825, 8.112], [5.37, 0.556, 8.142], [6.906, 1.837, 20.786], [2.68, 10.04, 14.769], [6.888, 4.733, 23.031], [7.494, 5.107, 14.266], [5.12, 9.988, 19.596], [8.573, 6.084, 21.148], [6.889, 8.514, 24.41], [-0.107, 7.268, 22.829], [3.388, 4.739, 23.041], [5.139, 5.85, 23.315], [3.386, 8.517, 24.416], [-0.128, 0.687, 18.672], [5.139, 0.606, 23.323], [-0.112, 4.738, 23.041], [8.638, 1.968, 24.803], [7.224, 2.452, 14.221], [1.637, 1.973, 24.81], [3.388, 3.269, 24.434], [5.138, 1.97, 24.801], [-0.046, 5.518, 20.613], [6.874, 7.27, 20.665], [4.991, 5.499, 15.391], [1.638, 9.666, 24.847], [1.638, 4.418, 24.854], [-0.114, 9.097, 15.062], [5.214, 8.382, 20.926], [8.635, 4.414, 24.852], [-0.109, 9.992, 23.031], [3.381, 2.02, 22.848], [2.777, 5.154, 16.864], [1.637, 7.223, 24.794], [1.122, 8.339, 19.204], [6.887, 2.016, 22.845], [8.602, 0.828, 21.237], [1.77, 6.148, 21.153], [5.083, 5.91, 20.966], [0.123, 3.545, 16.627], [0.978, 5.285, 15.948], [5.304, 0.676, 21.175], [3.376, 7.268, 22.83], [6.897, 3.048, 18.194], [-0.11, 8.516, 24.415], [5.14, 9.661, 24.842], [1.638, 0.611, 23.328], [6.888, 9.988, 23.024], [0.257, 3.662, 20.397], [5.518, 10.562, 15.285], [3.387, 9.993, 23.031], [4.102, 9.888, 16.408], [-0.112, 3.268, 24.435], [-0.332, 1.805, 20.445], [8.64, 7.218, 24.782], [1.793, 10.249, 19.148], [8.638, 5.849, 23.314], [1.638, 5.856, 23.319], [3.413, 7.39, 20.766], [6.753, 6.647, 18.762], [5.141, 4.415, 24.853], [2.814, 3.962, 14.311], [1.345, 0.743, 20.835], [5.136, 7.221, 24.781], [-0.11, 2.02, 22.848], [6.888, 3.266, 24.431], [5.205, 2.88, 15.849], [6.192, 1.26, 18.82], [8.637, 9.659, 24.84], [3.582, 10.748, 18.176], [7.354, 8.324, 17.758], [8.64, 0.605, 23.324], [6.237, 3.611, 20.21], [6.887, 7.262, 22.827], [6.39, 0.432, 13.604], [1.332, 9.991, 16.989], [8.435, 7.008, 12.68], [5.358, 4.781, 19.903], [1.06, 7.192, 16.723], [1.773, 8.371, 14.643], [7.494, 4.397, 16.631], [2.799, 5.727, 12.018], [1.468, 6.464, 14.32], [10.618, 3.973, 14.048], [8.027, 9.977, 16.56], [9.901, 10.337, 16.698], [-0.38, 1.365, 15.136], [-0.104, 6.037, 18.711], [4.47, 6.196, 17.173], [5.531, 3.759, 14.278], [5.404, 8.924, 17.65], [5.772, 9.509, 12.426], [5.152, 4.573, 18.3], [8.016, 5.586, 12.844], [0.43, 6.507, 11.719], [8.288, 2.021, 16.864], [3.21, 9.315, 20.22], [9.119, 3.047, 15.42], [7.22, 9.053, 19.652], [3.664, 6.873, 18.765], [1.738, 3.718, 12.785], [9.457, 8.347, 17.785], [8.386, 2.688, 19.447]]}, "run_times": ["melt and quench of 2 cells with the learned potential PET-MAD, 64 runs (172 atoms): 2,895 to 4,950 s each on 4 vCPUs (AMD EPYC, Intel Xeon).", "r²SCAN relaxation, 128 runs (172 atoms): 465 to 4,455 s each on 16 vCPUs (AMD EPYC, Intel Xeon).", "HSE06 single point, 4 runs (172 atoms): 569 to 924 s each on 16 vCPUs (AMD EPYC)."]}